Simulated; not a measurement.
{"formula": "YCoB2", "space_group": "Pnma", "property": "refractive index and optical absorption", "method": {"name": "r²SCAN by independent particles, moved to HSE06's gap, without excitons, local fields, phonons or spin–orbit coupling", "program": "dft", "known_error": "We have no test on magnets, and in our tests on 54 other crystals with direct gaps over 1.2 eV, it missed the refractive index measured below the gap by 3% on average."}, "notes": ["HSE06 can open a false gap in a magnetic chalcogenide, pnictide or intermetallic compound of V, Cr, Fe, Co or Ni that is really a metal, or make a real gap far too wide: in one of our tests three times the measured one.", "The onsets share the error of HSE06's gap. In our tests on 44 magnetic insulators of 3d metals, HSE06 missed the measured gap, mostly an edge of absorption, by 0.7 eV on average, and was usually too wide.", "The remaining notes are on the crystal's structure and ground state.", "r²SCAN puts the magnetic metals Cr, Fe and Co too low in energy beside many of their compounds, so one that has been made can seem unstable, most of all where that element is among its competing phases.", "r²SCAN can choose the wrong magnetic order, or give one to a crystal that really has none."], "caution": "Some of these results are doubtful; see the notes after them.", "values": {"refractive_index_at_long_wavelengths": 4.9, "electronic_permittivity": 24.0, "refractive_index_at_589_nm": 4.82, "refractive_index_at_589_nm_by_polarisation": {"along a": 4.39, "along b": 5.09, "along c": 4.95}, "birefringence_at_long_wavelengths": 0.285, "birefringence_at_589_nm": 0.697, "abbe_number": null, "onset_of_direct_absorption_at_1_per_μm_eV": 0.95, "onset_above_band_gap_eV": 0.69, "onset_of_direct_absorption_at_10_per_μm_eV": 1.15, "direct_absorption_at_589_nm_per_μm": 71, "efficiency_of_an_ideal_solar_cell_0.5_μm_thick_by_direct_absorption_percent": 2.2}, "structure": {"cell": {"a": 5.766, "b": 5.222, "c": 6.096}, "sites": [["Y", "4c", 0.0053, 0.25, 0.1571], ["Co", "4c", 0.1824, 0.25, 0.6805], ["B", "8d", 0.1251, 0.5884, 0.4576]], "relaxed_in": "r²SCAN", "starting_structure": "a calculated one from the Alexandria database"}, "ground_state": {"method": "r²SCAN", "program": "dft", "energy_above_hull_meV_per_atom": 77, "magnetic_order": "antiferromagnetic"}, "notes_on_the_results": {"notes": ["Every transition is moved up by 0.72 eV, which makes the least direct gap 0.90 eV, as in HSE06. The band gap in HSE06 is 0.26 eV, and without phonons nothing is absorbed between the two.", "The transition across r²SCAN's least direct gap, at Γ, is weak: its Kane energy 2|p|²/m is 0.04 eV, as a mean over polarisations (0.12 along a, 0.00 along b and 0.00 along c). The first transition at that point whose mean Kane energy is 1 eV or more lies 1.63 eV higher.", "Some polarisation reaches 1 per μm at 0.91 eV, and at 1.04 eV all of them do, a spread of 0.14 eV. By axis, it is first reached at 0.91 eV along a, 1.04 eV along b and 1.03 eV along c.", "Up to 8 eV, the mean ε₂, smoothed by 0.1 eV, has a peak of 32 at 2.0 eV.", "Light of 589 nm lies above the direct gap, so the index there is the real part of a complex one, which we haven't tested and which can change fast with the wavelength. The mean index doesn't rise from 656 nm to 486, where it is 5.71 and 3.44, so it has no Abbe number.", "Sunlight (AM1.5G) offers 69.0 mA/cm² above the band gap of 0.26 eV, of which a film 500 nm thick on a mirror, with no reflection at its front, absorbs 50.1 by direct transitions. With only the radiative loss of a perfect absorber with that gap, a film's efficiency would be 2.2%. With so indirect a gap a real film also absorbs with a phonon's help, as silicon does, and could be far more efficient. That is as uncertain as the absorption near the edge.", "The shift exceeds the gap that it corrects, so the strength of the absorption near the edge is uncertain. Where that absorption is strong, the index is uncertain too, even at long wavelengths. In a magnet one shift for all transitions is crude, and those within an ion's own shell, which colour many such crystals, are missing.", "The remaining notes are on the crystal's structure and ground state.", "Calculated moments can open a gap as narrow as this crystal's in one that is really a metal, as r²SCAN's do in TaSe₂, though a real gap may also be wider."]}, "run_times": {"this_property": ["HSE06 single point with band energies, 6 runs (16 atoms, 36 k-points, spin-polarised): from 43 s to 62 s (both of those: bands at 6 k-points) on 16 vCPUs (AMD EPYC), summing to 5.3 min.", "HSE06 single point (16 atoms, 36 k-points, spin-polarised): 31 s on 16 vCPUs (AMD EPYC).", "r²SCAN single point with independent-particle optics (16 atoms, 192 k-points, 48-point k-mesh for the optics, 151 bands, k·p interpolation between the k-points, spin-polarised): 74 s on 16 vCPUs (AMD EPYC).", "r²SCAN single point with independent-particle optics (16 atoms, 192 k-points, 1 k-point for the optics, 59 empty bands, spin-polarised): 68 s on 16 vCPUs (AMD EPYC).", "Together these used 2.2 vCPU-hours."]}}